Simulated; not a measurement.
{"formula": "Ti2V2C3", "space_group": "C2/m", "property": "pair of antisites", "of": {"defect": "Ti and V on each other's sites", "charge": 0}, "method": {"name": "r²SCAN supercell, relaxed in a fixed cell", "program": "dft", "known_error": "It wasn't checked against measurement; in our tests larger cells changed it by up to 0.52 eV, and may change it by more where the two atoms aren't neighbours or leave their sites."}, "notes": ["Two nearby atoms of unlike elements, from among Ti and V, were exchanged in a supercell of 70 atoms that repeats every 9.8 Å, and all atoms were relaxed in the fixed cell."], "structure": {"cell": {"a": 10.065, "b": 3.021, "c": 5.115, "beta": 104.05}, "sites": [["Ti", "4i", 0.3807, 0, 0.1331], ["V", "4i", 0.1425, 0, 0.3521], ["C", "2a", 0, 0, 0], ["C", "4i", 0.2478, 0, 0.7437]], "relaxed_in": "r²SCAN", "starting_structure": "a calculated one from the Alexandria database"}, "values": {"energy_to_exchange_two_nearby_atoms_eV": 0.39}, "ground_state": {"method": "r²SCAN", "program": "dft", "energy_above_hull_meV_per_atom": 0, "magnetic_order": "none"}, "notes_on_the_results": {"notes": ["The cheapest pair is Ti–V (3.09 Å), whose exchange takes 0.39 eV.", "The mean distance to the atoms that were nearest to each site goes from 2.15 to 2.10 Å with V on Ti's site (5 C, which end at 2.00 to 2.15 Å) and from 2.01 to 2.08 Å with Ti on V's site (4 C).", "A learned potential (PET-OMat) gave DFT its first guesses, and found no other low minimum by pushing the atoms around this pair, leaving aside any in which it goes back. Also relaxed: Ti–V (3.01 Å), at the same energy; Ti–V (2.87 Å), 0.05 eV higher; Ti–V (2.88 Å), 0.07 eV higher."]}, "run_times": {"this_property": ["The learned potential PET-OMat, relaxations of a supercell with an antisite pair (70 atoms, 4 defect positions): 22 s on 16 vCPUs (AMD EPYC).", "r²SCAN relaxation in a fixed cell, 5 runs (70 atoms, 3×3×3 k-mesh, 4 steps): 46 to 64 s each on 16 vCPUs (AMD EPYC), summing to 4.6 min.", "r²SCAN single point, 3 runs (70 atoms): from 2.0 min (3×3×3 k-mesh, spin-polarised) to 3.9 min (192 k-points) on 16 vCPUs, summing to 8.0 min.", "r²SCAN single point, 7 runs (70 atoms, 3×3×3 k-mesh, spin-polarised): 4.3 to 11 min each on 4 vCPUs (Intel Xeon), summing to 46 min.", "r²SCAN single point, 2 runs (70 atoms, 192 k-points): 7 to 9 s each on one H100 GPU.", "r²SCAN single point, 2 runs (7 atoms): 5 s (270 k-points) and 19 s (1,920 k-points) on 4 vCPUs.", "Together these used 6.6 vCPU-hours and 16 s of an H100.", "Its runs, timed or not, include those on the perfect crystal."]}}